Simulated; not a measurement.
{"formula": "LaY7O12", "space_group": "C2/c", "property": "lattice thermal conductivity", "of": {"temperature_K": 600}, "method": {"name": "the phonons' Boltzmann equation with three-phonon, four-phonon and isotope scattering, and wave-like tunnelling between branches, on forces from r²SCAN", "program": "The DFT code, phono3py 4.13 and FourPhonon 1.3, with our own scripts for the force constants", "known_error": "In our test of r²SCAN near 300 K on 44 crystals that are bonded in three dimensions, it lay typically 13% above single crystals' measured values and 50% above polycrystals', and one in ten was off by a factor of 2."}, "notes": ["The conductivity is the ordered model's. Scattering by disorder is left out, so the disordered alloy's may be several times lower, above all where it mixes unlike masses.", "The conductivity is a mean over directions, for the perfect lattice as it is at 0 K, whether or not that survives to this temperature.", "The force constants were fitted to the forces in 70 randomly displaced supercells, with Born charges found by perturbation theory with r²SCAN.", "The strongest bonds set the cubic forces' share, which says little of a loosely held atom.", "The carriers' medians are weighted by the heat that each mode carries, and that of the free path needn't be the product of the other two. These medians follow whichever modes still carry the heat, so more scattering can raise them.", "Branches are counted from the lowest at each wavevector.", "The phonons' mesh has 150 wavevectors, and a listed mode's share of the heat is that of all its equivalent wavevectors together. The modes nearest Γ also stand for the longer waves that the mesh misses, so their shares, and those of the lowest frequencies, depend on the mesh.", "Tunnelling between branches is in the conductivity, and is left out of the shares of the heat and of the medians. Tunnelling isn't calculated again for any figure in grains, with one isotope or without four-phonon scattering.", "The grains' walls are taken to scatter every phonon.", "Wavevectors q are in the reciprocal axes of the conventional cell.", "The remaining notes are on the crystal's structure and ground state.", "The gap in r²SCAN is typically 20 to 30% too narrow, by our tests."], "values": {"conductivity_W_per_m_K": 4.1, "conductivity_by_axis_W_per_m_K": {"a": 4.1, "b": 4.1, "c": 4.1}, "isotopically_pure_conductivity_W_per_m_K": 4.1, "conductivity_in_100_nm_grains_W_per_m_K": 2.9, "lattice_thermal_diffusivity_mm2_per_s": 1.6, "isochoric_heat_capacity_MJ_per_m3_K": 2.56, "heat_carriers": {"median_free_path_nm": 45, "median_speed_km_per_s": 3.2, "median_lifetime_ps": 13, "percent_of_heat_capacity_that_carries_half_the_heat": 0.39}, "frequency_below_which_heat_is_carried_cm-1": {"50%": 53, "90%": 154}, "percent_of_heat_by_frequency_cm-1": {"0 to 40": 33, "40 to 60": 24, "60 to 80": 15, "80 to 100": 9, "100 to 120": 4, "120 to 140": 4, "140 to 160": 2, "160 to 180": 3, "180 to 200": 2, "over 200": 5}, "percent_of_heat_by_branch": {"1": 27, "2": 23, "3": 19, "4": 5, "5": 3, "6": 3, "7 to 120": 20}, "modes_that_carry_the_most_heat": [{"branch": 3, "at": "q = (0, 1/5, 0)", "equivalent_wavevectors": 2, "frequency_cm-1": 40, "speed_km_per_s": 6.3, "lifetime_ps": 32, "percent_of_heat": 4.9}, {"branch": 3, "at": "q = (1/3, 0, −1/5)", "equivalent_wavevectors": 2, "frequency_cm-1": 50, "speed_km_per_s": 6.3, "lifetime_ps": 18, "percent_of_heat": 3.7}, {"branch": 3, "at": "q = (0, 0, 1/5)", "equivalent_wavevectors": 2, "frequency_cm-1": 58, "speed_km_per_s": 6.4, "lifetime_ps": 13, "percent_of_heat": 3.2}, {"branch": 1, "at": "q = (1/3, 0, −1/5)", "equivalent_wavevectors": 2, "frequency_cm-1": 24, "speed_km_per_s": 3.2, "lifetime_ps": 61, "percent_of_heat": 3.1}, {"branch": 3, "at": "q = (1/3, 1/5, −1/5)", "equivalent_wavevectors": 4, "frequency_cm-1": 65, "speed_km_per_s": 5.9, "lifetime_ps": 9.6, "percent_of_heat": 2.8}, {"branch": 1, "at": "q = (1/3, 1/5, −1/5)", "equivalent_wavevectors": 4, "frequency_cm-1": 31, "speed_km_per_s": 3.1, "lifetime_ps": 32, "percent_of_heat": 2.5}, {"branch": 2, "at": "q = (0, 1/5, 1/5)", "equivalent_wavevectors": 4, "frequency_cm-1": 35, "speed_km_per_s": 3.1, "lifetime_ps": 27, "percent_of_heat": 2.5}, {"branch": 2, "at": "q = (1/3, 1/5, −1/5)", "equivalent_wavevectors": 4, "frequency_cm-1": 33, "speed_km_per_s": 3.4, "lifetime_ps": 25, "percent_of_heat": 2.4}], "heat_capacity_weighted_anharmonic_linewidth_percent_of_frequency": 3.4, "cubic_forces_at_classical_thermal_displacements_percent_of_harmonic": 20, "four_phonon_percent_of_heat_carrying_phonons_scattering": 5, "tunnelling_percent_of_conductivity": 20}, "structure": {"cell": {"a": 15.083, "b": 10.706, "c": 10.697, "beta": 134.75}, "sites": [["La", "4a", 0, 0, 0], ["Y", "4b", 0, 0.5, 0], ["Y", "4e", 0, 0.2235, 0.25], ["Y", "4e", 0, 0.7151, 0.25], ["Y", "8f", 0.2194, 0.2513, 0.721], ["Y", "8f", 0.2463, 0.4982, 0.5269], ["O", "8f", 0.0967, 0.3718, 0.4577], ["O", "8f", 0.1067, 0.1333, 0.7555], ["O", "8f", 0.1278, 0.3584, 0.0296], ["O", "8f", 0.1333, 0.1453, 0.2381], ["O", "8f", 0.1407, 0.404, 0.7699], ["O", "8f", 0.1463, 0.107, 0.5146]], "relaxed_in": "r²SCAN", "starting_structure": "an ordered model of a disordered alloy, made by putting other elements into a structure from the Materials Project or the Crystallography Open Database and relaxing it with the learned potential PET-OMat"}, "ground_state": {"method": "r²SCAN", "program": "dft", "energy_above_hull_meV_per_atom": 13, "magnetic_order": "none"}, "notes_on_the_results": {"notes": ["The conductivity would be 5% higher without four-phonon scattering, and unchanged in the relaxation-time approximation.", "Our own correction for the longest sound waves, which phono3py's mesh samples poorly, gives 15% of the conductivity.", "A separate calculation of its harmonic spectrum, by frozen waves, found no imaginary mode at its own wavevectors."]}, "run_times": {"this_property": ["Drawing of randomly displaced supercells: 6 s on 4 vCPUs (AMD EPYC).", "r²SCAN single point, 74 runs: from 17 s (160 atoms, 2 k-points) to 66 s (200 atoms, 4 k-points) on 16 vCPUs (AMD EPYC), summing to 39 min.", "r²SCAN DFPT permittivity and Born charges with their ground state (40 atoms, 24 k-points, further k-points of its own for the field's response): 39 s on 16 vCPUs (AMD EPYC).", "phono3py and FourPhonon, phonon Boltzmann transport with three-phonon scattering and randomly sampled four-phonon processes, after a fit of force constants to given forces (40 atoms, 150 three-phonon q-points): 16 min on 16 vCPUs (Intel Xeon).", "Together these used 15 vCPU-hours."]}}